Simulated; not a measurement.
{"formula": "C7H6N4S", "space_group": "P-1", "property": "spin–orbit splittings at the band edges", "method": {"name": "r²SCAN with spin–orbit coupling", "program": "dft", "known_error": "In our tests on 11 semiconductors with no atom heavier than tellurium, r²SCAN's split-off energies were typically 5% under the measured ones (in Carrier and Wei, arXiv:cond-mat/0403409), while its gaps are usually too narrow, and its spin splittings have had only one test against measurement (Sakano et al., arXiv:1205.3005)."}, "notes": ["The bands, and so the gap, were made self-consistent with spin–orbit coupling, with no atom moved.", "The crystal has an inversion, which with time reversal keeps every level twofold, so no band's spins are split.", "Coordinates of k are in the reciprocal axes of the conventional cell.", "The remaining notes are on the crystal's structure and ground state.", "In a crystal of molecules, the gap in r²SCAN+rVV10 was typically 35 to 45% narrower than by G₀W₀ in our tests."], "values": {"r²SCAN_gap_without_the_coupling_eV": 2.15, "r²SCAN_gap_with_the_coupling_eV": 2.15, "valence_top_at": "near k = (0.17, 0.23, −0.33)", "conduction_bottom_at": "near k = (−0.04, 0.13, 0.17)", "valence_spin_splitting_meV": 0, "valence_spin_splitting_coefficient_α_eV_Å": 0, "conduction_spin_splitting_meV": 0, "conduction_spin_splitting_coefficient_α_eV_Å": 0}, "structure": {"cell": {"a": 3.784, "b": 8.569, "c": 11.742, "alpha": 86.89, "beta": 89.66, "gamma": 83.25}, "sites": [["C", "2i", 0.0303, 0.249, 0.2408], ["C", "2i", 0.06, 0.6794, 0.6548], ["C", "2i", 0.0564, 0.0316, 0.8261], ["C", "2i", 0.0744, 0.9047, 0.7444], ["C", "2i", 0.1766, 0.3571, 0.1673], ["C", "2i", 0.3184, 0.3351, 0.0583], ["C", "2i", 0.3461, 0.7699, 0.472], ["H", "2i", 0.2175, 0.9245, 0.1527], ["H", "2i", 0.129, 0.7753, 0.4106], ["H", "2i", 0.186, 0.1303, 0.7905], ["H", "2i", 0.1898, 0.9892, 0.9062], ["H", "2i", 0.5013, 0.867, 0.452], ["H", "2i", 0.4867, 0.3425, 0.5318], ["N", "2i", 0.003, 0.4677, 0.357], ["N", "2i", 0.2064, 0.7864, 0.5861], ["N", "2i", 0.2135, 0.9222, 0.6412], ["N", "2i", 0.4435, 0.3145, 0.9692], ["S", "2i", 0.1757, 0.5296, 0.2375]], "relaxed_in": "r²SCAN+rVV10", "starting_structure": "a measured one from the Crystallography Open Database"}, "ground_state": {"method": "r²SCAN+rVV10", "program": "dft", "energy_above_hull_meV_per_atom": 306, "magnetic_order": "none"}, "notes_on_the_results": {"notes": ["Without the coupling, neither edge is a threefold level that lies clear of the other bands, so no split-off energy is given.", "The remaining notes are on the crystal's structure and ground state.", "Its volume ends 6% smaller and its cell's c ends 6% shorter than in the measured structure from which it began. The calculation leaves out thermal and zero-point expansion."]}, "run_times": {"this_property": ["r²SCAN single point, 2 runs (36 atoms): 8 s (24 k-points) and 13 s (120 k-points) on 16 vCPUs (Intel Xeon).", "r²SCAN single point with band energies, 3 runs (36 atoms, 24 k-points): from 6 s (bands at 53 k-points) to 18 s (bands at 97 k-points) on 16 vCPUs, summing to 33 s.", "r²SCAN+SOC single point with band energies (36 atoms, 24 k-points, with a search for the band edges over many further k-points): 26 s on 16 vCPUs (Intel Xeon).", "Together these used 21 vCPU-minutes."]}}